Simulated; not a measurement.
{"formula": "MgTe", "space_group": "P6_3mc", "property": "lattice thermal conductivity", "of": {"temperature_K": 300}, "method": {"name": "the phonons' Boltzmann equation with three-phonon, four-phonon and isotope scattering, and wave-like tunnelling between branches, on forces from r²SCAN+rVV10", "program": "The DFT code, phono3py 4.13 and FourPhonon 1.3, with our own scripts for the force constants", "known_error": "In our test of r²SCAN near 300 K on 44 crystals that are bonded in three dimensions, it lay typically 13% above single crystals' measured values and 50% above polycrystals', and one in ten was off by a factor of 2."}, "notes": ["The conductivity is a mean over directions, for the perfect lattice as it is at 0 K, whether or not that survives to this temperature.", "The force constants were fitted to the forces in 108 randomly displaced supercells, with Born charges found by perturbation theory with r²SCAN.", "The strongest bonds set the cubic forces' share, which says little of a loosely held atom.", "The carriers' medians are weighted by the heat that each mode carries, and that of the free path needn't be the product of the other two. These medians follow whichever modes still carry the heat, so more scattering can raise them.", "Branches are counted from the lowest at each wavevector.", "The phonons' mesh has 3,971 wavevectors, and a listed mode's share of the heat is that of all its equivalent wavevectors together. The modes nearest Γ also stand for the longer waves that the mesh misses, so their shares, and those of the lowest frequencies, depend on the mesh. The four-phonon rates are sampled at random, so the lifetime and share of a mode that is scattered mostly that way can be far off.", "The grains' walls are taken to scatter every phonon.", "Wavevectors q are in the reciprocal axes of the conventional cell.", "The values leave out spin–orbit coupling.", "The remaining notes are on the crystal's structure and ground state.", "The gap in r²SCAN+rVV10 is typically 20 to 30% too narrow, by our tests.", "With spin–orbit coupling a gap in r²SCAN+rVV10 is usually too narrow, so it needn't be nearer the real one than the gap without."], "values": {"conductivity_W_per_m_K": 14, "conductivity_by_axis_W_per_m_K": {"a": 13, "b": 13, "c": 15}, "isotopically_pure_conductivity_W_per_m_K": 14, "conductivity_in_100_nm_grains_W_per_m_K": 5.8, "lattice_thermal_diffusivity_mm2_per_s": 12, "isochoric_heat_capacity_MJ_per_m3_K": 1.16, "heat_carriers": {"median_free_path_nm": 110, "median_speed_km_per_s": 1.8, "median_lifetime_ps": 60, "percent_of_heat_capacity_that_carries_half_the_heat": 1.8}, "frequency_below_which_heat_is_carried_cm-1": {"50%": 34, "90%": 76}, "percent_of_heat_by_frequency_cm-1": {"0 to 10": 3, "10 to 20": 25, "20 to 30": 17, "30 to 40": 11, "40 to 50": 10, "50 to 60": 13, "60 to 70": 8, "70 to 80": 6, "80 to 90": 3, "over 90": 5}, "percent_of_heat_by_branch": {"1": 19, "2": 29, "3": 26, "4": 10, "5": 13, "6": 1, "7 to 12": 1}, "modes_that_carry_the_most_heat": [{"branch": 3, "at": "q = (1/19, 0, 0)", "equivalent_wavevectors": 6, "frequency_cm-1": 17, "speed_km_per_s": 3.8, "lifetime_ps": 720, "percent_of_heat": 6.5}, {"branch": 2, "at": "q = (1/19, 0, 1/11)", "equivalent_wavevectors": 12, "frequency_cm-1": 12, "speed_km_per_s": 2.2, "lifetime_ps": 1000, "percent_of_heat": 5.4}, {"branch": 3, "at": "q = (1/19, 0, 1/11)", "equivalent_wavevectors": 12, "frequency_cm-1": 23, "speed_km_per_s": 3.7, "lifetime_ps": 350, "percent_of_heat": 5.2}, {"branch": 3, "at": "q = (0, 0, 1/11)", "equivalent_wavevectors": 2, "frequency_cm-1": 17, "speed_km_per_s": 4.2, "lifetime_ps": 1000, "percent_of_heat": 3.8}, {"branch": 1, "at": "q = (1/19, 1/19, 1/11)", "equivalent_wavevectors": 12, "frequency_cm-1": 15, "speed_km_per_s": 1.9, "lifetime_ps": 470, "percent_of_heat": 1.4}, {"branch": 1, "at": "q = (1/19, 0, 1/11)", "equivalent_wavevectors": 12, "frequency_cm-1": 11, "speed_km_per_s": 1.7, "lifetime_ps": 400, "percent_of_heat": 1.3}, {"branch": 2, "at": "q = (1/19, 0, 2/11)", "equivalent_wavevectors": 12, "frequency_cm-1": 19, "speed_km_per_s": 2.1, "lifetime_ps": 310, "percent_of_heat": 1.2}, {"branch": 2, "at": "q = (1/19, 0, 0)", "equivalent_wavevectors": 6, "frequency_cm-1": 8, "speed_km_per_s": 1.8, "lifetime_ps": 590, "percent_of_heat": 1.1}], "heat_capacity_weighted_anharmonic_linewidth_percent_of_frequency": 0.92, "cubic_forces_at_classical_thermal_displacements_percent_of_harmonic": 22, "four_phonon_percent_of_heat_carrying_phonons_scattering": 21, "tunnelling_percent_of_conductivity": 0}, "structure": {"cell": {"a": 4.559, "c": 7.426}, "sites": [["Mg", "2b", "1/3", "2/3", 0], ["Te", "2b", "1/3", "2/3", 0.3762]], "relaxed_in": "r²SCAN+rVV10", "starting_structure": "a measured one from the Crystallography Open Database"}, "ground_state": {"method": "r²SCAN+rVV10", "program": "dft", "energy_above_hull_meV_per_atom": 0, "magnetic_order": "none"}, "notes_on_the_results": {"notes": ["The conductivity would be 28% higher without four-phonon scattering, and 1% lower in the relaxation-time approximation.", "Our own correction for the longest sound waves, which phono3py's mesh samples poorly, gives 10% of the conductivity.", "A separate calculation of its harmonic spectrum, by frozen waves, found no imaginary mode at its own wavevectors."]}, "run_times": {"this_property": ["Drawing of randomly displaced supercells: 1 s on 4 vCPUs (AMD EPYC).", "r²SCAN+rVV10 single point, 54 runs: from 12 s (20 atoms, 16 k-points) to 36 s (32 atoms, 2×2×2 k-mesh) on 16 vCPUs, summing to 20 min.", "r²SCAN+rVV10 single point, 58 runs: from 29 s (16 atoms, 2×2×2 k-mesh) to 1.8 min (32 atoms, 4 k-points) on 4 vCPUs, summing to 63 min.", "r²SCAN DFPT permittivity and Born charges with their ground state (4 atoms, 75 k-points, 600-point k-mesh for the field's response in a reduced basis): 2.5 min on 4 vCPUs (Intel Xeon).", "phono3py and FourPhonon, phonon Boltzmann transport with three-phonon scattering and randomly sampled four-phonon processes, after a fit of force constants to given forces (4 atoms, 3,971 three-phonon q-points): 4.5 min on 16 vCPUs (Intel Xeon).", "Together these used 11 vCPU-hours."]}}